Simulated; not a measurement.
{"formula": "FeRh4Ge2", "space_group": "R-3m", "property": "Bader charges", "method": {"name": "r²SCAN, with Bader's analysis of the density", "program": "our DFT code", "known_error": "In our tests on over 100 crystals, our DFT code's and VASP's mean charges of an element differed by 0.01 e in the median, and by about 0.3 e at most, in perchlorates, where our DFT code's match a calculation with all the electrons."}, "notes": ["Sites are numbered by element in the order of the structure's list, and are given only where an element's atoms differ by 0.05 e or more.", "A Bader charge is not an oxidation state: in a salt it's usually smaller, and in an alloy it also counts how the atoms share the space.", "Our own script averages the atoms' charges, and gives any maximum of the density on a bond between two like atoms of a non-metal or metalloid to those atoms.", "Electrons between the atoms, as in an electride, count as an atom's unless the density has a maximum there.", "The remaining notes are on the crystal's structure and ground state.", "r²SCAN can give a metal moments that are too large, or that the real one lacks, and can choose the wrong order."], "values": {"mean_charges_e": {"Fe": 0.78, "Rh": -0.41, "Ge": 0.44}, "charges_of_unlike_sites_e": {"Rh1": -0.35, "Rh2": -0.48}, "mean_basin_volumes_Å3": {"Fe": 9.3, "Rh": 16.6, "Ge": 12.6}}, "structure": {"cell": {"a": 4.143, "c": 20.378}, "sites": [["Fe", "3a", 0, 0, 0], ["Rh", "6c", 0, 0, 0.1241], ["Rh", "6c", 0, 0, 0.3739], ["Ge", "6c", 0, 0, 0.2451]], "relaxed_in": "r²SCAN", "starting_structure": "a calculated one from the Alexandria database"}, "ground_state": {"method": "r²SCAN", "program": "our DFT code", "energy_above_hull_meV_per_atom": 0, "magnetic_order": "ferromagnetic"}, "run_times": {"this_property": ["Our DFT code, r²SCAN single point with Bader charges (7 atoms, 1,600 k-points, spin-polarised): 30 s on 16 vCPUs (AMD EPYC)."]}}